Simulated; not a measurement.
{"series": "recombinative desorption, as the reaction changes (crystal: GaAs; face: (001)-β2(2×4); cover of the other sites: none; site: a threefold atom at the trench's edge and the dimer atom that it bears)", "what_changes": "the reaction", "about": "These values are gathered from the members' own records, and the series may have further members that aren't given here. A pair of members is compared in the methods that have both. The methods disagree on it if two put it in opposite orders, each by more than any stated margin, and it's otherwise too close to tell if one is within that margin. Signs are counted likewise. A percentage is null where the mean size is within the margin. Agreement between methods doesn't show that they're right.", "quantities": [{"quantity": "the barrier from the lowest earlier minimum on the surface to the saddle, in eV", "methods_and_checks": ["Plane-wave PAW DFT on slabs in the DFT code, with no zero-point terms. A learned potential proposed the structures, r²SCAN+rVV10 converged them, and any other method is a single point on those. This sort of step missed our check against measurements. Against 6 measured barriers to the desorption of H₂ from Si, Ge and diamond, and of HCl and HBr from Ge, with zero-point terms added and the lowest of our mechanisms for each, r²SCAN+rVV10 was off by 0.33 eV on average (15% of their mean size), and too high in 4. On the same structures the error was 0.34 eV (15%) in HSE06-D3(BJ), 0.43 eV (19%) in rev-vdW-DF2, 0.49 eV (21%) in RPBE. Of 8 differences over 0.3 eV between those cases, r²SCAN+rVV10 had the right sign in 8, and was off by 0.63 eV (39%) on average. Most of the references rest on desorption peaks with an assumed prefactor, and are uncertain by about 15%. The largest misses, on diamond, are each for one mechanism. RPBE has no dispersion term, so can put a state that dispersion binds, as it does a large adsorbed molecule, far too high. The methods' agreement is therefore also counted without it."], "members": [{"member": "CH₃* + H* → CH₄(g), at a threefold atom at the trench's edge and the dimer atom that it bears (Ga–CH₃ and As–H)", "note": "Its own record lists a doubt.", "r²SCAN+rVV10": 1.74, "HSE06-D3(BJ)": 1.84, "rev-vdW-DF2": 1.63, "RPBE": 1.65, "ωB97M-V": 2.08}, {"member": "Cl* + H* → HCl(g), at a threefold atom at the trench's edge and the dimer atom that it bears (Ga–Cl and As–H)", "r²SCAN+rVV10": 1.27, "HSE06-D3(BJ)": 1.35, "rev-vdW-DF2": 1.12, "RPBE": 1.12, "ωB97M-V": 1.56}, {"member": "C₂H₅* + H* → C₂H₆(g), at a threefold atom at the trench's edge and the dimer atom that it bears (Ga–C₂H₅ and As–H)", "note": "Its own record lists a doubt.", "r²SCAN+rVV10": 1.69, "HSE06-D3(BJ)": 1.79, "rev-vdW-DF2": 1.58, "RPBE": 1.61, "ωB97M-V": 2.03}, {"member": "H* + H* → H₂(g), at a threefold atom at the trench's edge and the dimer atom that it bears (Ga–H and As–H)", "note": "Its own record lists a doubt.", "r²SCAN+rVV10": 1.56, "HSE06-D3(BJ)": 1.66, "rev-vdW-DF2": 1.44, "RPBE": 1.45, "ωB97M-V": 1.91}], "agreement": {"margin": 0.03, "all methods but RPBE": {"on_each_member's_sign": {"agree": 4, "disagree": 0}, "on_each_pair's_order": {"agree": 6, "disagree": 0}}, "all methods": {"on_each_member's_sign": {"agree": 4, "disagree": 0}, "on_each_pair's_order": {"agree": 6, "disagree": 0}}, "HSE06-D3(BJ) against r²SCAN+rVV10": {"on_each_member's_sign": {"agree": 4, "disagree": 0}, "on_each_pair's_order": {"agree": 6, "disagree": 0}, "mean_difference": 0.095, "mean_absolute_difference_as_percent_of_the_mean_size": 6.1, "mean_absolute_difference_in_changes_between_members_as_percent_of_their_mean_size": 3.9}, "rev-vdW-DF2 against r²SCAN+rVV10": {"on_each_member's_sign": {"agree": 4, "disagree": 0}, "on_each_pair's_order": {"agree": 6, "disagree": 0}, "mean_difference": -0.122, "mean_absolute_difference_as_percent_of_the_mean_size": 7.8, "mean_absolute_difference_in_changes_between_members_as_percent_of_their_mean_size": 8.4}, "ωB97M-V against r²SCAN+rVV10": {"on_each_member's_sign": {"agree": 4, "disagree": 0}, "on_each_pair's_order": {"agree": 6, "disagree": 0}, "mean_difference": 0.33, "mean_absolute_difference_as_percent_of_the_mean_size": 21.1, "mean_absolute_difference_in_changes_between_members_as_percent_of_their_mean_size": 11.7}, "RPBE against r²SCAN+rVV10": {"on_each_member's_sign": {"agree": 4, "disagree": 0}, "on_each_pair's_order": {"agree": 6, "disagree": 0}, "mean_difference": -0.107, "mean_absolute_difference_as_percent_of_the_mean_size": 6.9, "mean_absolute_difference_in_changes_between_members_as_percent_of_their_mean_size": 14.9}}}, {"quantity": "the largest rise on the whole way from the reactants to the products, any desorption included, in eV", "methods_and_checks": ["Plane-wave PAW DFT on slabs in the DFT code, with no zero-point terms. A learned potential proposed the structures, r²SCAN+rVV10 converged them, and any other method is a single point on those. This sort of step missed our check against measurements. Against 6 measured barriers to the desorption of H₂ from Si, Ge and diamond, and of HCl and HBr from Ge, with zero-point terms added and the lowest of our mechanisms for each, r²SCAN+rVV10 was off by 0.33 eV on average (15% of their mean size), and too high in 4. On the same structures the error was 0.34 eV (15%) in HSE06-D3(BJ), 0.43 eV (19%) in rev-vdW-DF2, 0.49 eV (21%) in RPBE. Of 8 differences over 0.3 eV between those cases, r²SCAN+rVV10 had the right sign in 8, and was off by 0.63 eV (39%) on average. Most of the references rest on desorption peaks with an assumed prefactor, and are uncertain by about 15%. The largest misses, on diamond, are each for one mechanism. RPBE has no dispersion term, so can put a state that dispersion binds, as it does a large adsorbed molecule, far too high. The methods' agreement is therefore also counted without it."], "members": [{"member": "CH₃* + H* → CH₄(g), at a threefold atom at the trench's edge and the dimer atom that it bears (Ga–CH₃ and As–H)", "note": "Its own record lists a doubt.", "r²SCAN+rVV10": 1.74, "HSE06-D3(BJ)": 1.84, "rev-vdW-DF2": 1.63, "RPBE": 1.65, "ωB97M-V": 2.08}, {"member": "Cl* + H* → HCl(g), at a threefold atom at the trench's edge and the dimer atom that it bears (Ga–Cl and As–H)", "r²SCAN+rVV10": 1.43, "HSE06-D3(BJ)": 1.49, "rev-vdW-DF2": 1.18, "RPBE": 1.12, "ωB97M-V": 1.56}, {"member": "C₂H₅* + H* → C₂H₆(g), at a threefold atom at the trench's edge and the dimer atom that it bears (Ga–C₂H₅ and As–H)", "note": "Its own record lists a doubt.", "r²SCAN+rVV10": 1.69, "HSE06-D3(BJ)": 1.79, "rev-vdW-DF2": 1.58, "RPBE": 1.61, "ωB97M-V": 2.03}, {"member": "H* + H* → H₂(g), at a threefold atom at the trench's edge and the dimer atom that it bears (Ga–H and As–H)", "note": "Its own record lists a doubt.", "r²SCAN+rVV10": 1.56, "HSE06-D3(BJ)": 1.66, "rev-vdW-DF2": 1.44, "RPBE": 1.45, "ωB97M-V": 1.91}], "agreement": {"margin": 0.03, "all methods but RPBE": {"on_each_member's_sign": {"agree": 4, "disagree": 0}, "on_each_pair's_order": {"agree": 6, "disagree": 0}}, "all methods": {"on_each_member's_sign": {"agree": 4, "disagree": 0}, "on_each_pair's_order": {"agree": 6, "disagree": 0}}, "HSE06-D3(BJ) against r²SCAN+rVV10": {"on_each_member's_sign": {"agree": 4, "disagree": 0}, "on_each_pair's_order": {"agree": 6, "disagree": 0}, "mean_difference": 0.09, "mean_absolute_difference_as_percent_of_the_mean_size": 5.6, "mean_absolute_difference_in_changes_between_members_as_percent_of_their_mean_size": 11.3}, "rev-vdW-DF2 against r²SCAN+rVV10": {"on_each_member's_sign": {"agree": 4, "disagree": 0}, "on_each_pair's_order": {"agree": 6, "disagree": 0}, "mean_difference": -0.148, "mean_absolute_difference_as_percent_of_the_mean_size": 9.2, "mean_absolute_difference_in_changes_between_members_as_percent_of_their_mean_size": 40.6}, "ωB97M-V against r²SCAN+rVV10": {"on_each_member's_sign": {"agree": 4, "disagree": 0}, "on_each_pair's_order": {"agree": 6, "disagree": 0}, "mean_difference": 0.29, "mean_absolute_difference_as_percent_of_the_mean_size": 18.1, "mean_absolute_difference_in_changes_between_members_as_percent_of_their_mean_size": 62.3}, "RPBE against r²SCAN+rVV10": {"on_each_member's_sign": {"agree": 4, "disagree": 0}, "on_each_pair's_order": {"agree": 6, "disagree": 0}, "mean_difference": -0.147, "mean_absolute_difference_as_percent_of_the_mean_size": 9.2, "mean_absolute_difference_in_changes_between_members_as_percent_of_their_mean_size": 67.0}}}, {"quantity": "the reaction energy, in eV", "methods_and_checks": ["Plane-wave PAW DFT on slabs in the DFT code, with no zero-point terms. A learned potential proposed the structures, r²SCAN+rVV10 converged them, and any other method is a single point on those. This sort of step missed our check against measurements. Against 6 measured barriers to the desorption of H₂ from Si, Ge and diamond, and of HCl and HBr from Ge, with zero-point terms added and the lowest of our mechanisms for each, r²SCAN+rVV10 was off by 0.33 eV on average (15% of their mean size), and too high in 4. On the same structures the error was 0.34 eV (15%) in HSE06-D3(BJ), 0.43 eV (19%) in rev-vdW-DF2, 0.49 eV (21%) in RPBE. Of 8 differences over 0.3 eV between those cases, r²SCAN+rVV10 had the right sign in 8, and was off by 0.63 eV (39%) on average. Most of the references rest on desorption peaks with an assumed prefactor, and are uncertain by about 15%. The largest misses, on diamond, are each for one mechanism. RPBE has no dispersion term, so can put a state that dispersion binds, as it does a large adsorbed molecule, far too high. The methods' agreement is therefore also counted without it."], "members": [{"member": "CH₃* + H* → CH₄(g), at a threefold atom at the trench's edge and the dimer atom that it bears (Ga–CH₃ and As–H)", "note": "Its own record lists a doubt.", "r²SCAN+rVV10": 0.03, "HSE06-D3(BJ)": 0.11, "rev-vdW-DF2": -0.17, "RPBE": -0.53, "ωB97M-V": 0.15}, {"member": "Cl* + H* → HCl(g), at a threefold atom at the trench's edge and the dimer atom that it bears (Ga–Cl and As–H)", "r²SCAN+rVV10": 1.43, "HSE06-D3(BJ)": 1.49, "rev-vdW-DF2": 1.18, "RPBE": 0.82, "ωB97M-V": 1.49}, {"member": "C₂H₅* + H* → C₂H₆(g), at a threefold atom at the trench's edge and the dimer atom that it bears (Ga–C₂H₅ and As–H)", "note": "Its own record lists a doubt.", "r²SCAN+rVV10": 0.08, "HSE06-D3(BJ)": 0.18, "rev-vdW-DF2": -0.11, "RPBE": -0.63, "ωB97M-V": 0.2}, {"member": "H* + H* → H₂(g), at a threefold atom at the trench's edge and the dimer atom that it bears (Ga–H and As–H)", "note": "Its own record lists a doubt.", "r²SCAN+rVV10": 0.3, "HSE06-D3(BJ)": 0.38, "rev-vdW-DF2": 0.07, "RPBE": -0.09, "ωB97M-V": 0.43}], "agreement": {"margin": 0.03, "all methods but RPBE": {"on_each_member's_sign": {"agree": 2, "disagree": 2}, "on_each_pair's_order": {"agree": 6, "disagree": 0}}, "all methods": {"on_each_member's_sign": {"agree": 1, "disagree": 3}, "on_each_pair's_order": {"agree": 5, "disagree": 1}}, "HSE06-D3(BJ) against r²SCAN+rVV10": {"on_each_member's_sign": {"agree": 3, "disagree": 0, "too_close_to_tell": 1}, "on_each_pair's_order": {"agree": 6, "disagree": 0}, "mean_difference": 0.08, "mean_absolute_difference_as_percent_of_the_mean_size": 17.4, "mean_absolute_difference_in_changes_between_members_as_percent_of_their_mean_size": 2.7}, "rev-vdW-DF2 against r²SCAN+rVV10": {"on_each_member's_sign": {"agree": 2, "disagree": 1, "too_close_to_tell": 1}, "on_each_pair's_order": {"agree": 6, "disagree": 0}, "mean_difference": -0.217, "mean_absolute_difference_as_percent_of_the_mean_size": 47.3, "mean_absolute_difference_in_changes_between_members_as_percent_of_their_mean_size": 4.8}, "ωB97M-V against r²SCAN+rVV10": {"on_each_member's_sign": {"agree": 3, "disagree": 0, "too_close_to_tell": 1}, "on_each_pair's_order": {"agree": 6, "disagree": 0}, "mean_difference": 0.108, "mean_absolute_difference_as_percent_of_the_mean_size": 23.4, "mean_absolute_difference_in_changes_between_members_as_percent_of_their_mean_size": 4.8}, "RPBE against r²SCAN+rVV10": {"on_each_member's_sign": {"agree": 1, "disagree": 2, "too_close_to_tell": 1}, "on_each_pair's_order": {"agree": 5, "disagree": 1}, "mean_difference": -0.568, "mean_absolute_difference_as_percent_of_the_mean_size": 123.4, "mean_absolute_difference_in_changes_between_members_as_percent_of_their_mean_size": 22.9}}}]}